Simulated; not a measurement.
{"formula": "La4BiNTe", "space_group": "Cmcm", "property": "orbital make-up of the electronic states", "method": {"name": "r²SCAN+rVV10, with Löwdin's projections of the states", "program": "our DFT code", "known_error": "In our tests on 61 crystals, our DFT code and VASP agreed within 0.05 eV on a centre and 1 point on a share nine times in ten, but another choice of orbitals often changes a share by 10 to 60% of itself, and typically moves a centre by 0.1 eV, or by 0.3 for an early metal's d and 0.7 for a metal's p."}, "notes": ["Our DFT code projects the states on free atoms' orbitals, made orthogonal by Löwdin's method, and our own script averages over energy, so counts and shares are approximate.", "A shell's centre is the mean energy of the middle 80% of its filled states, over all its element's atoms, and its marks are the means around their 10% and 90% points. Its count includes its share of the bonds, so a formally empty shell has one too.", "What a shell has below the lowest energy that is counted, as in the 2s bands of N, O and F, is left out, so its count can be short.", "Energies are from the Fermi level, and states are counted down to −12 eV, or −17 for Bi 6s and Te 5s. A shell may have gaps between its marks, so its centre is a mean and needn't be a level. Weight in a distant band can pull a mark far out, and the centre too.", "Densities of states are of both spins, and are converged to about 5%, except beside narrow peaks and in dips. Those at the Fermi level are averaged over about 0.1 eV, so beside a steep edge they take in its tail.", "The rest of the states lies in shells that aren't named, such as most elements' outer s, or in no orbital, as between the atoms. Most metals' empty p shells aren't projected on, so their neighbours' counts and shares take in part of that weight.", "The d shell of La is wide enough to take in part of the neighbours' states, so its weight in the filled states and at the Fermi level can be too high.", "The f shell of La is empty in the free atom, so its count is mixed in from other states, and its weight in the filled states and at the Fermi level depends much on the projection.", "These states are calculated without spin–orbit coupling, which would split Bi 6p and Te 5p."], "caution": "The crystal's structure or ground state is in some doubt; see the notes after the results.", "structure": {"cell": {"a": 6.656, "b": 18.408, "c": 6.721}, "sites": [["La", "4c", 0, 0.0696, 0.25], ["La", "4c", 0, 0.4201, 0.25], ["La", "8d", 0.25, 0.25, 0], ["Bi", "4c", 0, 0.6096, 0.25], ["N", "4c", 0, 0.2982, 0.25], ["Te", "4c", 0, 0.8894, 0.25]], "relaxed_in": "r²SCAN+rVV10", "starting_structure": "a calculated one from the Alexandria database"}, "values": {"filled_shells": {"La 5d": {"electrons_per_atom": 2.0, "centre_eV": -2.11, "lower_mark_eV": -4.5, "upper_mark_eV": -0.2}, "La 4f": {"electrons_per_atom": 0.2, "centre_eV": -2.06, "lower_mark_eV": -3.9, "upper_mark_eV": -0.2}, "Bi 6s": {"electrons_per_atom": 1.6, "centre_eV": -10.94, "lower_mark_eV": -11.1, "upper_mark_eV": -10.8}, "Bi 6p": {"electrons_per_atom": 3.6, "centre_eV": -2.47, "lower_mark_eV": -3.5, "upper_mark_eV": -1.8}, "N 2p": {"electrons_per_atom": 3.8, "centre_eV": -3.11, "lower_mark_eV": -4.2, "upper_mark_eV": -2.0}, "Te 5s": {"electrons_per_atom": 1.6, "centre_eV": -12.16, "lower_mark_eV": -12.4, "upper_mark_eV": -12.1}, "Te 5p": {"electrons_per_atom": 4.3, "centre_eV": -4.0, "lower_mark_eV": -4.6, "upper_mark_eV": -3.1}}, "states_at_the_fermi_level_per_eV_per_atom": 0.6, "mean_states_per_eV_per_atom_in_ranges_from_the_fermi_level": {"−1.5 to 0 eV": 0.39, "−0.3 to 0 eV": 0.66, "0 to 0.3 eV": 0.77, "0 to 1.5 eV": 1.25}, "shares_at_the_fermi_level_percent": {"La 5d": 77, "La 4f": 8, "N 2p": 3, "Bi 6p": 2, "Te 5p": 1, "the rest": 8}, "states_at_the_fermi_level_per_eV_per_atom_of_its_element": {"La 5d": 0.81, "La 4f": 0.087, "Bi 6s": 0.007, "Bi 6p": 0.083, "N 2p": 0.13, "Te 5s": 0.016, "Te 5p": 0.056}}, "ground_state": {"method": "r²SCAN+rVV10", "program": "our DFT code", "energy_above_hull_meV_per_atom": 85, "magnetic_order": "antiferromagnetic"}, "notes_on_the_results": {"notes": ["Within 1.5 eV of the Fermi level the density of states, per eV and atom and averaged over about 0.1 eV, is highest (4.11) at the upper end of that range. Within 1.5 eV of the Fermi level it is lowest (0.046) at −1.35 eV.", "The remaining notes are on the crystal's structure and ground state.", "Only some starts reach its moments, and DFT often gives such a metal moments that the real one lacks, so this one's may not be real.", "Against the structure on which the magnetic orders were first compared, the lowest one's relaxation strains the crystal by up to 1.0% and shifts atoms by up to 0.07 Å."]}, "run_times": {"this_property": ["Our DFT code, r²SCAN+rVV10 single point with density of states (28 atoms, 108 k-points, 400-point k-mesh for the density of states, spin-polarised): 7.9 min on 16 vCPUs (Intel Xeon)."]}}